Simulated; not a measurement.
{"formula": "CoNi5Cu2", "space_group": "I4/mmm", "property": "Bader charges", "method": {"name": "r²SCAN, with Bader's analysis of the density", "program": "our DFT code", "known_error": "In our tests on over 100 crystals, our DFT code's and VASP's mean charges of an element differed by 0.01 e in the median, and by about 0.3 e at most, in perchlorates, where our DFT code's match a calculation with all the electrons."}, "notes": ["A Bader charge is not an oxidation state: in a salt it's usually smaller, and in an alloy it also counts how the atoms share the space.", "Our own script averages the atoms' charges, and gives any maximum of the density on a bond between two like atoms of a non-metal or metalloid to those atoms.", "Electrons between the atoms, as in an electride, count as an atom's unless the density has a maximum there.", "The remaining notes are on the crystal's structure and ground state.", "r²SCAN puts the magnetic metals Cr, Fe and Co too low in energy beside many of their compounds, so one that has been made can seem unstable, most of all where that element is among its competing phases.", "r²SCAN can give a metal moments that are too large, or that the real one lacks, and can choose the wrong order."], "caution": "The crystal's structure or ground state is in some doubt; see the notes after the results.", "values": {"mean_charges_e": {"Co": 0.24, "Ni": -0.05, "Cu": 0.01}, "mean_basin_volumes_Å3": {"Co": 10.2, "Ni": 10.8, "Cu": 11.0}}, "structure": {"cell": {"a": 3.539, "c": 13.783}, "sites": [["Co", "2a", 0, 0, 0], ["Ni", "2b", 0, 0, 0.5], ["Ni", "8g", 0, 0.5, 0.1206], ["Cu", "4e", 0, 0, 0.2502]], "relaxed_in": "r²SCAN", "starting_structure": "a calculated one from the Alexandria database"}, "ground_state": {"method": "r²SCAN", "program": "our DFT code", "energy_above_hull_meV_per_atom": 35, "magnetic_order": "antiferromagnetic", "kind_of_order_is_decided_in_this_method": false}, "notes_on_the_results": {"notes": ["The remaining notes are on the crystal's structure and ground state.", "The magnetic order is undecided, since the lowest states are too close to rank with confidence."]}, "run_times": {"this_property": ["Our DFT code, r²SCAN single point with Bader charges (16 atoms, 512 k-points, spin-polarised): 1.8 min on 16 vCPUs (AMD EPYC)."]}}